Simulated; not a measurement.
{"molecule": "GeCl3(OSiMe3)", "what": "The cross section and rate for the ionisation of trichloro(trimethylsiloxy)germane by electrons, with its polarisability, in the gas", "formula": "C3H9Cl3GeOSi", "ligands": {"OSiMe3": "trimethylsiloxo"}, "about": "Each species is calculated as one molecule in vacuum, in its lowest form found. Molecules are chosen to fill series, and some have never been made.", "series": ["The ions of MCl3(OSiMe3), in the gas", "The ions of Ge(OSiMe3)X3, in the gas", "The ions of GeCl3X, in the gas"], "method": {"structure": "The lowest form found of the neutral, a singlet, from starts that the learned potential OrbMol-v2 proposed. It was relaxed in ωB97X-D3(BJ), in PySCF.", "cross_section": "The binary-encounter-Bethe (BEB) model of Kim and Rudd (Phys. Rev. A 50, 3954), a formula with no fitted constant, on the binding and kinetic energies of Hartree–Fock orbitals from PySCF 2.15.1. Those are in def2-TZVP. The level with the largest share (95%) of the orbital that ωB97X-D3(BJ)'s ion lacks is moved to ωB97M-V's vertical ionisation energy, as is any that lies above that, and the others keep Hartree–Fock's energies, which are often too deep. The rates depend strongly on those levels, so they're rougher than the peak. It's the total over all the ions that a collision gives, but leaves out excitation followed by autoionisation. Orbitals of like energies are listed together. Atoms beyond Ne have that basis uncontracted, and SBKJC core potentials, after Huo and Kim (Chem. Phys. Lett. 319, 576). Ionisation from those cores is left out.", "on_G₀W₀'s_levels": "The same sum, on ωB97X-D3(BJ)'s orbitals in that basis, with their binding energies from PySCF's G₀W₀ (density-fitted, by analytic continuation), and with no level moved. Each estimates a band of the photoelectron spectrum, without spin–orbit coupling, though beyond about 20 eV a real band often breaks up into satellites. Levels that DFT puts deeper than 40 eV only keep DFT's energies, and are marked so. A level's make-up is Löwdin's, in the free atoms' orbitals.", "dipole_and_polarisability": "ωB97M-V without its VV10 term, in PySCF, with all electrons in x2c-TZVPPall and diffuse functions. The polarisability is the electronic part alone, from the dipole in small static fields."}, "checks_against_measurements": ["On 13 measured peak cross sections of main-group molecules (etchants, CO2 and halides of Si, Ga, Ge and Sn), BEB on Hartree–Fock's levels is off by a mean of 1.54 Å² (20.6%), and it misses the limits that were set beforehand (20% in values, 50% in their differences, and 85% of those with the right sign). Its mean signed error is -9.8%, and its largest is 3.71 Å². Its differences between related molecules are 38% off, and 10 of the 11 that are clearly not zero have the right sign. On those 13, BEB on G₀W₀'s levels is off by 22.7%, and misses the limits too. On 7 more (alcohols, oxides of nitrogen and C2H2), which are too few to judge, the two are off by 12.5% and 20.6%, or 16.1% and 19.5% with a rough value for SiMe4.", "The rates, and the cross sections away from the peak, aren't checked.", "On 240 measured photoelectron bands up to 20 eV, of 50 small closed-shell molecules with no metal (matched in order), G₀W₀ is off by a mean of 0.24 eV (1.6%) and at most 1.0 eV, which passes the limit of 3% that was set beforehand. On 58 measured first bands of closed shells, many with heavy atoms, G₀W₀ is off by a mean of 0.15 eV (1.3%) and at most 0.5 eV, which passes the limit of 3% that was set beforehand. Radicals' aren't checked.", "On 16 measured polarisabilities (of hydrides, halides, three metallocenes and OsO4), ωB97M-V is off by a mean of 0.31 Å³ (3.6%), which passes the limit of 6% that was set beforehand, as do its trends. It had no case like this one, so this counts as unchecked."], "vertical_ionisation_energy_eV": {"ωB97M-V": 10.49, "PBE0-D3(BJ)": 10.15, "r²SCAN-D4": 9.83, "B2GP-PLYP-D3(BJ)": 10.49}, "Hartree–Fock_orbitals_[binding_eV,kinetic_eV,electrons]": [[11.8, 32.8, 4, "moved to the ionisation energy"], [12.9, 24.6, 6], [13.5, 25.6, 6], [14.3, 37.5, 4], [14.7, 27.0, 4], [15.1, 25.0, 4], [15.4, 24.0, 4], [16.1, 24.5, 2], [16.4, 33.7, 4], [18.1, 29.5, 2], [20.7, 31.4, 2], [25.3, 33.0, 4], [26.5, 29.3, 2], [29.9, 14.7, 4], [31.0, 14.0, 2], [36.4, 69.3, 2], [304.9, 435.9, 6], [559.8, 794.4, 2]], "BEB_cross_section_Å²": {"12 eV": 0.355, "15 eV": 2.0, "20 eV": 7.62, "30 eV": 15.7, "50 eV": 22.5, "70 eV": 24.0, "100 eV": 23.3, "200 eV": 18.3, "500 eV": 10.7, "1000 eV": 6.42}, "its_peak": {"eV": 74, "Å²": 24.0}, "BEB_rate_coefficient_for_Maxwellian_electrons_m³_per_s": {"kT = 2 eV": {"value": 3.2e-16, "with_the_methods'_highest_and_lowest_ionisation_energies": [3.2e-16, 4.1e-16]}, "kT = 3 eV": {"value": 3.3e-15, "with_the_methods'_highest_and_lowest_ionisation_energies": [3.3e-15, 3.8e-15]}, "kT = 5 eV": {"value": 2.6e-14, "with_the_methods'_highest_and_lowest_ionisation_energies": [2.6e-14, 2.8e-14]}, "kT = 10 eV": {"value": 1.5e-13, "with_the_methods'_highest_and_lowest_ionisation_energies": [1.5e-13, 1.6e-13]}}, "on_G₀W₀'s_levels": {"G₀W₀_levels_[binding_eV,kinetic_eV,electrons,make-up]": [[11.0, 36.0, 4, "58% C 2p"], [12.1, 25.2, 6, "96% Cl 3p"], [12.6, 28.1, 6, "80% Cl 3p"], [12.9, 37.9, 4, "37% O 2p, 33% Cl 3p"], [13.9, 27.7, 4, "54% C 2p, 34% H 1s"], [14.2, 26.2, 4, "44% C 2p, 26% H 1s"], [14.6, 23.7, 4, "45% C 2p, 26% H 1s"], [15.0, 25.7, 2, "47% C 2p"], [15.0, 28.3, 4, "34% Cl 3p, 22% O 2p"], [16.6, 29.6, 2, "26% Cl 3p, 22% O 2p"], [18.8, 29.0, 2, "32% O 2p, 22% Cl 3p"], [22.4, 33.8, 4, "52% C 2s, 37% H 1s"], [23.2, 29.6, 2, "48% C 2s, 32% H 1s"], [25.3, 14.9, 4, "86% Cl 3s"], [26.4, 15.2, 2, "74% Cl 3s"], [30.6, 67.9, 2, "71% O 2s"], [279.1, 435.5, 6, "99% C 1s", "DFT's"], [523.3, 793.8, 2, "100% O 1s", "DFT's"]], "BEB_cross_section_Å²": {"12 eV": 0.208, "15 eV": 2.8, "20 eV": 9.32, "30 eV": 18.3, "50 eV": 25.5, "70 eV": 26.8, "100 eV": 25.8, "200 eV": 20.1, "500 eV": 11.6, "1000 eV": 6.98}, "its_peak": {"eV": 72, "Å²": 26.8}, "BEB_rate_coefficient_for_Maxwellian_electrons_m³_per_s": {"kT = 2 eV": 3.9e-16, "kT = 3 eV": 4.1e-15, "kT = 5 eV": 3.1e-14, "kT = 10 eV": 1.8e-13}, "agreement": "Its first level, at 10.89 eV, is 4% above ωB97M-V's vertical ionisation energy. Its peak is 12% above that on Hartree–Fock's levels, and its rate at kT = 3 eV is 23% above theirs."}, "in_ωB97M-V": {"dipole_moment_D": 2.04, "mean_polarisability_Å³": 19.7}, "atoms_in_ωB97X-D3(BJ)_Å": "Ge 0.000 0.000 0.000; Cl -1.634 0.706 -1.157; Cl 1.267 1.642 0.426; Cl 1.077 -1.426 -1.120; C -1.744 1.583 2.675; Si -1.721 -0.278 2.560; C -3.366 -0.926 1.975; C -1.221 -1.052 4.175; O -0.551 -0.741 1.452; H -0.766 1.977 2.991; H -2.496 1.907 3.413; H -2.004 2.046 1.710; H -3.641 -0.487 1.004; H -3.339 -2.021 1.862; H -4.160 -0.678 2.698; H -1.955 -0.819 4.963; H -1.159 -2.148 4.081; H -0.237 -0.681 4.502", "run_times": ["ωB97X-D3(BJ) relaxations of a neutral species, with its vibrations, and its single points in four functionals and with spin–orbit coupling, and its ions at that structure, its Hartree–Fock orbitals and its dipole in small fields, in PySCF (18 atoms): 1,271 s on 8 vCPUs (AMD EPYC).", "ωB97X-D3(BJ) single points of a neutral and its cation, with the neutral's Hartree–Fock orbitals and G0W0 levels, in PySCF (18 atoms): 407 s on 8 vCPUs (AMD EPYC)."]}